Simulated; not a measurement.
{"formula": "TiSi", "space_group": "Pnma", "property": "relaxed structure and ground state", "method": {"name": "rVV10", "program": "VASP 6.6.1", "in_general": "The crystal is relaxed with density functional theory in VASP, a plane-wave PAW code, using rVV10, a nonlocal van der Waals functional, with spin. DFT starts from a learned potential's guess (PET-MAD or PET-OMat) where that lies near the starting structure, and from the starting structure too where the guess goes far. A few collinear magnetic orders are tried wherever a moment survives, and the relaxation keeps the starting symmetry unless such an order lowers it. All this is at 0 K, for perfectly ordered crystals, without zero-point energy, spin–orbit coupling or a Hubbard U. VASP gives the energies, forces and stresses, and our own optimiser moves the atoms and the cell, with the stress corrected for the finite cutoff."}, "structure": {"cell": {"a": 6.553, "b": 3.65, "c": 5.011}, "sites": [["Ti", "4c", 0.1765, 0.25, 0.1289], ["Si", "4c", 0.0443, 0.25, 0.6464]], "relaxed_in": "rVV10", "starting_structure": "a calculated one from the Materials Project", "before_relaxation": {"space_group": "Pnma", "cell": {"a": 6.512, "b": 3.632, "c": 4.993}, "sites": [["Ti", "4c", 0.1757, 0.25, 0.1282], ["Si", "4c", 0.0439, 0.25, 0.6446]]}}, "values": {"volume_Å3_per_atom": 14.98, "density_g_per_cm3": 4.21, "formation_energy_eV_per_atom": -0.663, "band_gap_eV": 0.0, "magnetic_order": "none"}, "notes_on_the_results": {"notes": ["Relaxed TiSi: space group Pnma, 8 atoms in the primitive cell, 14.98 Å³ per atom, 4.21 g/cm³", "Neighbours: Ti has 7 Si at 2.57 to 2.78 Å and 8 Ti (2 at 3.22, 4 at 3.25 and 2 at 3.49 Å). Si has 2 Si at 2.41 Å and 7 Ti at 2.57 to 2.78 Å.", "Formation energy: −0.663 eV per atom, from hcp Ti (space group P6_3/mmc) and Si (space group Fd-3m).", "Magnetism: no moments. No lower state came from starting with parallel spins.", "Band gap (rVV10): none, as the valence and conduction bands overlap, by at least 0.39 eV. The density of states at the Fermi level, averaged over about 0.1 eV, is 0.27 per eV per atom."]}, "run_times": {"this_calculation": ["VASP, rVV10 single point, 4 runs (8 atoms): from 45 s (200 k-points, light settings) to 78 s (200 k-points, spin-polarised, light settings) on 16 vCPUs, summing to 4.2 min.", "The learned potential PET-OMat, finite-difference Hessian to precondition DFT's relaxation, 2 runs (8 atoms): 12 to 13 s each on 4 vCPUs (Intel Xeon).", "VASP, rVV10 relaxation, 2 runs (8 atoms): 2.7 min (400 k-points, 3 steps) and 3.6 min (160 k-points, 4 steps) on 16 vCPUs.", "VASP, rVV10 single point with band energies (8 atoms, 360 k-points, bands at 797 k-points): 7.6 min on 16 vCPUs (AMD EPYC).", "Together these used 4.8 vCPU-hours."]}}